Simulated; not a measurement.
{"formula": "TiPt6Cu3", "space_group": "P2_1/m", "property": "Bader charges", "method": {"name": "r²SCAN, with Bader's analysis of the density", "program": "our DFT code", "known_error": "In our tests on over 100 crystals, our DFT code's and VASP's mean charges of an element differed by 0.01 e in the median, and by about 0.3 e at most, in perchlorates, where our DFT code's match a calculation with all the electrons."}, "notes": ["Sites are numbered by element in the order of the structure's list, and are given only where an element's atoms differ by 0.05 e or more.", "A Bader charge is not an oxidation state: in a salt it's usually smaller, and in an alloy it also counts how the atoms share the space.", "Our own script averages the atoms' charges, and gives any maximum of the density on a bond between two like atoms of a non-metal or metalloid to those atoms.", "Electrons between the atoms, as in an electride, count as an atom's unless the density has a maximum there.", "The values leave out spin–orbit coupling."], "structure": {"cell": {"a": 8.347, "b": 3.9, "c": 8.748, "beta": 93.4}, "sites": [["Ti", "2e", 0.0643, 0.25, 0.3827], ["Pt", "2e", 0.1462, 0.25, 0.6957], ["Pt", "2e", 0.3662, 0.25, 0.3085], ["Pt", "2e", 0.5439, 0.25, 0.8995], ["Pt", "2e", 0.7478, 0.25, 0.492], ["Pt", "2e", 0.8443, 0.25, 0.793], ["Pt", "2e", 0.9445, 0.25, 0.0981], ["Cu", "2e", 0.2542, 0.25, 0.0013], ["Cu", "2e", 0.4465, 0.25, 0.6045], ["Cu", "2e", 0.6526, 0.25, 0.1937]], "relaxed_in": "r²SCAN", "starting_structure": "a calculated one from the Alexandria database"}, "values": {"mean_charges_e": {"Ti": 1.67, "Pt": -0.47, "Cu": 0.38}, "charges_of_unlike_sites_e": {"Pt1": -0.64, "Pt2": -0.43, "Pt3": -0.38, "Pt4": -0.63, "Pt5": -0.34, "Pt6": -0.4}, "mean_basin_volumes_Å3": {"Ti": 8.6, "Pt": 17.1, "Cu": 10.4}}, "ground_state": {"method": "r²SCAN", "program": "our DFT code", "energy_above_hull_meV_per_atom": 39, "magnetic_order": "none"}, "run_times": {"this_property": ["Our DFT code, r²SCAN single point with Bader charges (20 atoms, 330 k-points): 64 s on 16 vCPUs (Intel Xeon)."]}}